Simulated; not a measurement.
{"formula": "C12H20N10O6Zn", "space_group": "P-1", "property": "refractive index and optical absorption", "method": {"name": "r²SCAN+rVV10 by independent particles, moved to HSE06's gap, without excitons, local fields, phonons or spin–orbit coupling", "program": "dft", "known_error": "In our tests on three crystals of molecules or rare-gas atoms the refractive index was 6 to 9% too high, partly because their relaxed cells are denser than the measured ones."}, "notes": ["Local fields, which are strong in a molecule or a molecular ion, would lower the index most along its bonds, and can halve the birefringence, though they hardly changed a carbonate's.", "The onsets rest on HSE06's gap, which is too narrow in such crystals, and leave out excitons, which lower a real edge and so take back much of that error, or reverse it. In our two tests, that gap lay 0.3 and 0.4 eV above the measured edge of absorption.", "Coordinates of k are in the reciprocal axes of the conventional cell.", "The remaining notes are on the crystal's structure and ground state.", "In a crystal of molecules, the gap in r²SCAN+rVV10 was typically 35 to 45% narrower than by G₀W₀ in our tests."], "structure": {"cell": {"a": 7.011, "b": 7.597, "c": 8.618, "alpha": 87.62, "beta": 88.69, "gamma": 81.66}, "sites": [["Zn", "1a", 0, 0, 0], ["C", "2i", 0.1348, 0.89, 0.6757], ["C", "2i", 0.1674, 0.6558, 0.8544], ["C", "2i", 0.1827, 0.7782, 0.5541], ["C", "2i", 0.2167, 0.5343, 0.7403], ["C", "2i", 0.2223, 0.5949, 0.5855], ["C", "2i", 0.2661, 0.4688, 0.4626], ["O", "2i", 0.164, 0.839, 0.1682], ["O", "2i", 0.2173, 0.1651, 0.975], ["O", "2i", 0.4856, 0.0986, 0.7495], ["N", "2i", 0.1244, 0.8312, 0.8239], ["N", "2i", 0.2366, 0.5046, 0.3106], ["N", "2i", 0.2932, 0.3516, 0.2424], ["N", "2i", 0.3392, 0.2973, 0.4879], ["N", "2i", 0.3547, 0.2285, 0.3485], ["H", "2i", 0.1021, 0.0327, 0.6552], ["H", "2i", 0.1584, 0.6115, 0.9751], ["H", "2i", 0.1658, 0.7151, 0.2083], ["H", "2i", 0.1895, 0.8336, 0.4368], ["H", "2i", 0.2428, 0.394, 0.7724], ["H", "2i", 0.255, 0.2362, 0.0585], ["H", "2i", 0.2957, 0.8634, 0.1869], ["H", "2i", 0.3272, 0.1325, 0.9034], ["H", "2i", 0.436, 0.1706, 0.6566], ["H", "2i", 0.4674, 0.0218, 0.2888]], "relaxed_in": "r²SCAN+rVV10", "starting_structure": "a measured one from the Crystallography Open Database"}, "values": {"refractive_index_at_long_wavelengths": 1.72, "electronic_permittivity": 2.94, "refractive_index_at_589_nm": 1.75, "refractive_index_at_589_nm_by_polarisation": {"at 9° from a": 1.49, "at 47° from b": 1.8, "at 42° from c": 1.94}, "birefringence_at_long_wavelengths": 0.396, "birefringence_at_589_nm": 0.449, "abbe_number": 24, "onset_of_direct_absorption_at_1_per_μm_eV": 4.65, "onset_above_band_gap_eV": 0.03, "onset_of_direct_absorption_at_10_per_μm_eV": 4.96, "direct_absorption_at_589_nm_per_μm": 0, "efficiency_of_an_ideal_solar_cell_0.5_μm_thick_by_direct_absorption_percent": 0.0}, "ground_state": {"method": "r²SCAN+rVV10", "program": "dft", "energy_above_hull_meV_per_atom": 194, "magnetic_order": "none"}, "notes_on_the_results": {"notes": ["Every transition is moved up by 0.93 eV, which makes the least direct gap 4.63 eV, as in HSE06. That is also its band gap, to within 0.02 eV.", "The transition across r²SCAN+rVV10's least direct gap, at the zone-boundary point k = (0.5, 0, 0), is forbidden or nearly so: its Kane energy 2|p|²/m is under 0.01 eV. The first transition at that point whose mean Kane energy is 1 eV or more lies 0.44 eV higher.", "Some polarisation reaches 1 per μm at 4.63 eV, and each has done so by 4.78 eV. But they don't all reach it at once until 5.01 eV.", "Up to 12 eV, the mean ε₂, smoothed by 0.1 eV, has 5 peaks, of which the lowest in energy and the most prominent are 8.2 at 5.1 eV, 2.6 at 6.4 eV, 2.8 at 6.7 eV and 2.8 at 8.0 eV."]}, "run_times": {"this_property": ["HSE06 single point with band energies (49 atoms, 12 k-points, bands at 6 k-points): 21 s on 16 vCPUs (Intel Xeon).", "r²SCAN+rVV10 single point with independent-particle optics (49 atoms, 40 k-points, 197 bands, k·p interpolation between the k-points): 33 s on 16 vCPUs (Intel Xeon).", "r²SCAN+rVV10 single point with independent-particle optics (49 atoms, 40 k-points, 1 k-point for the optics, 73 empty bands): 37 s on 16 vCPUs (Intel Xeon).", "Together these used 24 vCPU-minutes."]}}